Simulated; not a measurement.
{"formula": "LaHCl2", "space_group": "R3m", "property": "refractive index and optical absorption", "method": {"name": "r²SCAN+rVV10 by independent particles, moved to HSE06's gap, without excitons, local fields, phonons or spin–orbit coupling", "program": "dft", "known_error": "In our tests on 54 crystals with direct gaps over 1.2 eV, it missed the refractive index measured below the gap by 3% on average, while Abbe numbers were about a quarter too high, and absorption near the edge was often only half the measured."}, "notes": ["Local fields would lower the index and the absorption most for light polarised perpendicular to its layers. In our tests on four layered semiconductors, that index less the one within the layers was 0.2 to 0.6 too high, so a large birefringence may be half the real one, and a small one many times too small or of the wrong sign. r²SCAN+rVV10 misplaces the f levels of La, so the transitions from or to them are unreliable.", "The onsets rest on HSE06's gap, which is too narrow in such halides, and leave out excitons, which lower a real edge and so take back part of that error. In our tests on five, that gap lay from 1.5 eV under the measured edge of absorption to 0.3 above it.", "Coordinates of k are in the reciprocal axes of the conventional cell.", "The remaining notes are on the crystal's structure and ground state.", "The gap of a halide in r²SCAN+rVV10 is typically 25 to 35% too narrow, by our tests."], "structure": {"cell": {"a": 4.036, "c": 19.238}, "sites": [["La", "3a", 0, 0, 0], ["H", "3a", 0, 0, 0.3334], ["Cl", "3a", 0, 0, 0.5745], ["Cl", "3a", 0, 0, 0.759]], "relaxed_in": "r²SCAN+rVV10", "starting_structure": "a calculated one from the Alexandria database"}, "values": {"refractive_index_at_long_wavelengths": 1.92, "electronic_permittivity": 3.68, "refractive_index_at_589_nm": 1.96, "refractive_index_at_589_nm_by_polarisation": {"across c": 2.01, "along c": 1.87}, "birefringence_at_long_wavelengths": 0.127, "birefringence_at_589_nm": 0.141, "abbe_number": 31, "onset_of_direct_absorption_at_1_per_μm_eV": 5.65, "onset_above_band_gap_eV": 0.01, "onset_of_direct_absorption_at_10_per_μm_eV": 5.7, "direct_absorption_at_589_nm_per_μm": 0, "efficiency_of_an_ideal_solar_cell_0.5_μm_thick_by_direct_absorption_percent": 0.0}, "ground_state": {"method": "r²SCAN+rVV10", "program": "dft", "energy_above_hull_meV_per_atom": 0, "magnetic_order": "none"}, "notes_on_the_results": {"notes": ["Every transition is moved up by 0.85 eV, which makes the least direct gap 5.63 eV, as in HSE06. That is also its band gap.", "The transition across r²SCAN+rVV10's least direct gap, at the zone-boundary point k = (0, 0, 1.5), is forbidden or nearly so: its Kane energy 2|p|²/m is under 0.01 eV. The first transition at that point whose mean Kane energy is 1 eV or more lies 0.20 eV higher. But absorption is strong just above that gap, so the transition across the least direct gap doesn't describe the edge.", "The polarisations' onsets lie close together: their spread, from where one reaches 1 per μm to where all do, is 0.07 eV.", "Up to 13 eV, the mean ε₂, smoothed by 0.1 eV, has peaks of 7.1 at 5.8 eV, 7.2 at 7.4 eV and 7.9 at 9.3 eV."]}, "run_times": {"this_property": ["HSE06 single point with band energies (4 atoms, 64 k-points, bands at 7 k-points): 10 s on 16 vCPUs (Intel Xeon).", "r²SCAN+rVV10 single point with independent-particle optics (4 atoms, 196 k-points, 43 bands, k·p interpolation between the k-points): 24 s on 4 vCPUs (Intel Xeon).", "r²SCAN+rVV10 single point with independent-particle optics (4 atoms, 196 k-points, 1 k-point for the optics, 23 empty bands): 18 s on 4 vCPUs (Intel Xeon).", "Together these used 5.5 vCPU-minutes."]}}